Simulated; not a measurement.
{"formula": "La4Y3ScTe8", "space_group": "R-3m", "property": "plasma frequency and Fermi velocity", "method": {"name": "r²SCAN+rVV10", "program": "The DFT code and BoltzTraP2 26.3.1", "known_error": "In our tests on 28 metals, its plasma frequencies missed the measured ones by 13% in the median and were mostly too high, most of all in the magnets Fe and FeSn, at 1.7 and 2.6 times the measured."}, "notes": ["BoltzTraP2 interpolated the bands from 7106 irreducible k-points. The sums over the Fermi surface are at 300 K, without spin–orbit coupling. The plasma frequency is Drude's, unscreened. All electrons are taken to have one mean free path λ, which isn't calculated. Correlations that make electrons heavier are left out."], "structure": {"cell": {"a": 8.786, "c": 22.096}, "sites": [["La", "3a", 0, 0, 0], ["La", "9e", 0.5, 0, 0], ["Y", "9d", 0.5, 0, 0.5], ["Sc", "3b", 0, 0, 0.5], ["Te", "6c", 0, 0, 0.2442], ["Te", "18h", 0.1632, 0.8368, 0.576]], "relaxed_in": "r²SCAN+rVV10", "starting_structure": "a calculated one from the Alexandria database"}, "values": {"plasma_frequency_eV": 4.56, "rms_fermi_velocity_1e5_m_per_s": 6.17, "resistivity_times_mean_free_path_1e-16_ohm_m2": 15.6, "lowest_plasma_frequency_eV": 4.48, "highest_plasma_frequency_eV": 4.7, "resistivity_times_mean_free_path_along_best_axis_1e-16_ohm_m2": 14.6, "resistivity_times_mean_free_path_along_worst_axis_1e-16_ohm_m2": 16.2}, "ground_state": {"method": "r²SCAN+rVV10", "program": "dft", "energy_above_hull_meV_per_atom": 25, "magnetic_order": "none"}, "notes_on_the_results": {"notes": ["The plasma frequency is 4.48 eV in the ab plane and 4.70 along c, with a root mean square of 4.56. On their own k-mesh, these sums have 0.64 states per eV and atom at the Fermi level.", "The resistivity times λ is 16.2 × 10⁻¹⁶ Ω m² in the ab plane and 14.6 along c, with a harmonic mean of 15.6."]}, "run_times": {"this_property": ["r²SCAN+rVV10 single point with band energies, 20 runs (16 atoms, 98 k-points): from 10 s (bands at 28 k-points) to 5.0 min (bands at 832 k-points) on 16 vCPUs, summing to 39 min.", "BoltzTraP2, band interpolation and Boltzmann transport, 6 runs (16 atoms): from 3 s (10 bands, 28 irreducible k-points) to 51 s (10 bands, 2,496 irreducible k-points) on 4 vCPUs (AMD EPYC), summing to 76 s.", "BoltzTraP2, band interpolation and Boltzmann transport (16 atoms, 10 bands, 7,106 irreducible k-points): 5.1 min on 32 vCPUs (AMD EPYC).", "Together these used 13 vCPU-hours."]}}